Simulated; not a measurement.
{"formula": "LaPdBi", "space_group": "F-43m", "property": "Seebeck coefficient against doping and temperature", "of": {"carriers": "holes"}, "method": {"name": "Boltzmann equation at a constant relaxation time, on HSE06's bands with spin–orbit coupling, as our own script fitted them to its levels and r²SCAN's", "program": "The DFT code and BoltzTraP2 26.3.1", "known_error": "In our tests on 16 doped crystals with gaps under 1 eV in r²SCAN, it missed 66 measured coefficients by 20 μV/K in the median, and nine in ten by under 70."}, "notes": ["BoltzTraP2 interpolated the bands from 197 k-points that symmetry leaves distinct, and misses further points near the edges by about 1 meV.", "In an intermetallic compound of a transition metal, HSE06 can make the gap far too wide.", "Each mass is that of one parabolic band with as many holes and the same conductivity or Seebeck coefficient. Those are of the holes alone, and count the undoped crystal's own among them.", "While one sign of carrier conducts, the coefficient depends on how the relaxation time changes with energy, and not on its length. The second set of values has scattering in proportion to the density of states, which in doped crystals missed measurements by more, nearly always falling short, and sometimes had the wrong sign.", "The highest power factor is sought among the dopings of 10¹⁷ to 10²¹ per cm³ that give the coefficient the carriers' own sign, and leave the Fermi level within 0.5 eV of the gap.", "Doping only moves the Fermi level in the static crystal's bands, which is crude at 10²¹ per cm³. Phonon drag and polarons are left out, and whether the crystal can be so doped or so heated isn't calculated.", "The remaining notes are on the crystal's structure and ground state.", "The ground state's two gaps alone don't show whether spin–orbit coupling has inverted the bands.", "Without spin–orbit coupling, the gap in r²SCAN+rVV10 of a compound of Pb, Bi or Po can be far wider than the real one, as it is in PbTe and Bi₂Te₃.", "With spin–orbit coupling a gap in r²SCAN+rVV10 is usually too narrow, unless the bands are inverted, so it needn't be nearer the real one than the gap without."], "caution": "Some of these results are doubtful; see the notes after them.", "structure": {"cell": {"a": 6.888}, "sites": [["La", "4a", 0, 0, 0], ["Pd", "4c", 0.25, 0.25, 0.25], ["Bi", "4b", 0.5, 0.5, 0.5]], "relaxed_in": "r²SCAN+rVV10", "starting_structure": "a calculated one from the Materials Project"}, "values": {"net_doping_per_cm3": [1e+18, 1e+19, 1e+20, 1e+21], "seebeck_coefficient_microvolt_per_K": {"300 K": [331, 174, 53, null], "600 K": [47, 164, 102, null], "900 K": [-2, 44, 130, null]}, "seebeck_coefficient_with_scattering_by_density_of_states_microvolt_per_K": {"300 K": [306, 130, 23, null], "600 K": [209, 178, 52, null], "900 K": [147, 145, 79, null]}, "conductivity_over_relaxation_time_1e18_per_ohm_m_s": {"300 K": [0.13, 1.1, 9.3, null], "600 K": [0.95, 1.4, 8.8, null], "900 K": [3.2, 3.4, 8.6, null]}, "undoped_seebeck_coefficient_microvolt_per_K": {"300 K": 117, "600 K": 24, "900 K": -8}, "undoped_seebeck_coefficient_with_scattering_by_density_of_states_microvolt_per_K": {"300 K": 398, "600 K": 211, "900 K": 147}, "undoped_conductivity_over_relaxation_time_1e18_per_ohm_m_s": {"300 K": 0.04, "600 K": 0.93, "900 K": 3.2}, "undoped_carriers_of_each_sign_per_cm3": {"300 K": 2.4e+17, "600 K": 5.8e+18, "900 K": 2.1e+19}, "fermi_level_below_the_valence_band_top_eV": {"300 K": [-0.04, 0.03, 0.19, null], "600 K": [-0.05, 0.0, 0.17, null], "900 K": [-0.02, 0.0, 0.15, null]}, "conductivity_mass_in_electron_masses": {"300 K": [0.24, 0.25, 0.3, null], "600 K": [0.27, 0.27, 0.32, null], "900 K": [0.31, 0.31, 0.34, null]}, "seebeck_mass_in_electron_masses": {"300 K": [0.36, 0.36, 0.39, null], "600 K": [0.37, 0.37, 0.4, null], "900 K": [0.39, 0.39, 0.41, null]}, "highest_power_factor_over_relaxation_time_1e10_W_per_m_K2_s": {"300 K": 3.6, "600 K": 9.4, "900 K": 16}, "doping_at_that_power_factor_per_cm3": {"300 K": 2e+19, "600 K": 7e+19, "900 K": 2e+20}, "seebeck_coefficient_at_that_power_factor_microvolt_per_K": {"300 K": 139, "600 K": 122, "900 K": 107}, "gap_of_these_bands_eV": 0.24}, "ground_state": {"method": "r²SCAN+rVV10", "program": "dft", "energy_above_hull_meV_per_atom": 0, "magnetic_order": "none"}, "notes_on_the_results": {"notes": ["The bands are r²SCAN's, corrected by a fit to HSE06's own levels at 51 k-points. Near the edges the fit misses a point that is left out of it by about 3 meV, on average.", "The bands have a gap of 0.24 eV, against a gap of 0.18 eV in r²SCAN with spin–orbit coupling. HSE06 places f bands only roughly, so these results would be unreliable if the narrow f bands of La lay near a band edge, which this calculation doesn't tell.", "Within 0.3 eV of their top, the valence bands have maxima at Γ (one valley, shared by 2 bands).", "The undoped crystal's own electrons and holes change the coefficient by 10 μV/K or more up to 10¹⁸ per cm³ at 300 K, up to 10¹⁹ at 600 K and up to 10²⁰ at 900 K, and the second set's often at heavier doping and lower temperature too. Those values, of which some even have their sign reversed, hang on the gap, and on giving electrons and holes the same relaxation time.", "The undoped values hang on the gap, and the coefficient above all on the assumption that electrons and holes have the same relaxation time. At 900 K the two sets disagree even in its sign, so the bands alone don't settle it.", "A null Seebeck coefficient at one doping is where the Fermi level would lie over 0.5 eV beyond the gap, which wasn't calculated."]}, "run_times": {"this_property": ["r²SCAN single point, 2 runs (3 atoms): 5 s (5×5×5 k-mesh) and 5 s (8×8×8 k-mesh) on 4 vCPUs (AMD EPYC).", "r²SCAN single point with band energies, 2 runs (3 atoms, 7×7×7 k-mesh): 4 s (bands at 8 k-points) and 7 s (bands at 69 k-points) on 4 vCPUs (AMD EPYC).", "r²SCAN+SOC single point with band energies, 6 runs (3 atoms, 6×6×6 k-mesh): from 8 s (bands at 2 k-points) to 19 s (bands at 89 k-points) on 4 vCPUs (AMD EPYC), summing to 80 s.", "Gaussian-process model of a hybrid's correction to the bands, 3 runs: 1 s each on 4 vCPUs (Intel Xeon), summing to 3 s.", "HSE06+SOC single point with band energies, 2 runs (3 atoms, 5×5×5 k-mesh, light settings): 46 s (bands at 18 k-points) and 47 s (bands at 23 k-points) on 16 vCPUs (AMD EPYC).", "BoltzTraP2, band interpolation and Boltzmann transport (3 atoms, 14 bands, 197 irreducible k-points): 18 s on 4 vCPUs (Intel Xeon).", "BoltzTraP2, band interpolation and search for valleys (3 atoms, 14 bands, 197 irreducible k-points): 19 s on 4 vCPUs (Intel Xeon).", "Together these used 34 vCPU-minutes."]}}